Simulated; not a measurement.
{"formula": "InGaO3", "space_group": "R-3c", "property": "random alloy", "of": {"alloy": "(In1-xGax)2O3", "x": 0.5}, "method": {"name": "r²SCAN on a special quasirandom cell of 120 atoms, at 0 K and without the entropy of mixing; the gap is HSE06's without spin–orbit coupling, self-consistent on one k-point, plus what a dense mesh adds in the end members, and with degenerate band edges averaged", "program": "The DFT code, and icet 4.0 for the arrangement", "known_error": "In our tests on 31 oxides and halides of Zn, Cd, Ga, In, Ge, Sn or Sb, HSE06's gap was nearly always narrower than the measured one, by 0.55 eV on average; in 15 alloys, mostly of tetrahedral semiconductors, its bowing was 0.2 eV off on average."}, "notes": ["The distances are means over each shared site's 6 nearest atoms.", "Coordinates of k are in the reciprocal axes of the conventional cell."], "structure": {"cell": {"a": 5.255, "c": 14.013}, "sites": [[{"In": 0.5, "Ga": 0.5}, "12c", 0, 0, 0.1426], ["O", "18e", 0.3005, 0, 0.25]], "relaxed_in": "r²SCAN", "starting_structure": "one between the relaxed In2O3 and Ga2O3, both begun in the structure of In2O3, which is a measured one from the Crystallography Open Database"}, "values": {"band_gap_eV": 3.29, "band_gap_with_spin_orbit_eV": 3.29, "gap_type": "indirect", "valence_top_at": "near k = (0.17, 0.17, 0)", "conduction_bottom_at": "Γ", "least_direct_gap_eV": 3.53, "bowing_at_this_x_eV": 1.55, "end_members_gaps_in_this_structure_eV": {"In2O3": 2.74, "Ga2O3": 4.62}, "mixing_energy_meV_per_atom": 45.4, "interaction_parameter_eV_per_shared_site": 0.454, "formation_energy_eV_per_atom": -1.904, "density_g_per_cm3": 6.91, "volume_Å3_per_atom": 11.17, "volume_above_vegards_law_percent": 0.4, "mean_nearest_neighbour_distances_Å": {"In–O": 2.17, "Ga–O": 2.04}}, "measured": ["Measured on undoped GaInO3 (β-Ga2O3 type, C2/m): band gap 3.3 eV (approximate)."], "ground_state": {"method": "r²SCAN", "program": "dft", "energy_above_hull_meV_per_atom": 67}, "notes_on_the_results": {"notes": ["Among measured and predicted phases the hull is of InGaO3 (P6_3/mmc), and lies 22 meV per atom below the end members in this structure, from which the mixing energy is taken.", "The structure is the supercell's average, in In2O3's symmetry, and the atoms lie up to 0.26 Å from its sites. A learned potential took the relaxation's first steps, and DFT finished it.", "The formation energy is relative to α-Ga, tetragonal In and O₂ molecules.", "The crystal lies 67 meV per atom above another structure of this formula, a measured one (COD 4031807) in space group P6_3/mmc. That structure has a formation energy of −1.971 eV per atom and 11.5 Å³ per atom, and is listed with 10 atoms in its primitive cell. On its own mesh of k-points, that structure's gap is 2.2 eV in r²SCAN."]}, "run_times": {"this_property": ["r²SCAN single point, 2 runs (10 atoms): 4 s (7×7×7 k-mesh) and 5 s (4×4×4 k-mesh, spin-polarised) on 4 vCPUs (AMD EPYC).", "r²SCAN relaxation (10 atoms, 4×4×4 k-mesh, 4 steps): 4 s on 4 vCPUs (AMD EPYC).", "r²SCAN single point with band energies, 3 runs (10 atoms, 4×4×4 k-mesh): from 4 s (bands at 21 k-points) to 7 s (bands at 19 k-points) on 4 vCPUs (AMD EPYC), summing to 16 s.", "The learned potential PET-MAD, first guess at the structure, which DFT may not use (10 atoms): 11 s on 4 vCPUs (Intel Xeon).", "r²SCAN single point, 4 runs (10 atoms): from 8 s (98 k-points, spin-polarised) to 10 s (96 k-points) on 4 vCPUs (Intel Xeon), summing to 34 s.", "r²SCAN relaxation (10 atoms, 98 k-points, 5 steps): 8 s on 4 vCPUs (Intel Xeon).", "r²SCAN relaxation (120 atoms, 2×2×2 k-mesh, 4 steps): 98 s on 16 vCPUs (Intel Xeon).", "r²SCAN single point with band energies, 4 runs (10 atoms): from 5 s (12 k-points, bands at 4 k-points) to 9 s (98 k-points, bands at 91 k-points) on 4 vCPUs (Intel Xeon), summing to 27 s.", "r²SCAN single point with band energies (120 atoms, 1 k-point, bands at 13 k-points): 93 s on 16 vCPUs (Intel Xeon).", "The learned potential PET-MAD, relaxations of the shaken end members, with the choice of their supercell (120 atoms): 34 s on 4 vCPUs (Intel Xeon).", "HSE06 single point with band energies, 4 runs (10 atoms, bands at 4 k-points): from 18 s (4×4×4 k-mesh) to 25 s (12 k-points) on 16 vCPUs (Intel Xeon), summing to 85 s.", "icet and the learned potential PET-MAD, search for a special quasirandom structure, and its relaxation to start DFT from (120 atoms): 56 s on 4 vCPUs (Intel Xeon).", "r²SCAN+SOC single point with band energies, 2 runs (10 atoms, 12 k-points, bands at 4 k-points): 9 to 12 s each on 4 vCPUs (Intel Xeon).", "HSE06 single point with unfolded bands (120 atoms, 1 k-point, bands at 4 k-points): 61 min on 16 vCPUs (Intel Xeon).", "Together these used 18 vCPU-hours.", "Its runs, timed or not, include those on its pure end members."]}}